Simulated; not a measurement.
{"formula": "Sc6AgAu5", "space_group": "Cmmm", "property": "electric field gradients and quadrupole couplings", "method": {"name": "r²SCAN", "program": "dft", "known_error": "These runs use's own PAW data, which differ from the ground state's."}, "notes": ["The gradients are for atoms at rest. Vzz is the tensor's principal value of largest size. A coupling is the size of eQVzz/h, for the isotope's tabulated quadrupole moment Q (Stone, IAEA, INDC(NDS)-0833, 2021). A site's number counts its element's sites in the structure's order.", "Spin–orbit coupling is left out, which can move the gradients at and beside Au. In our tests it moved some heavy elements' by next to nothing, and Bi's in Bi₂Se₃ by over half."], "caution": "Some of these results are doubtful; see the notes after them.", "structure": {"cell": {"a": 4.77, "b": 14.442, "c": 6.783}, "sites": [["Sc", "4k", 0, 0, 0.2577], ["Sc", "8n", 0, 0.3316, 0.248], ["Ag", "2b", 0.5, 0, 0], ["Au", "2c", 0.5, 0, 0.5], ["Au", "4i", 0, 0.1531, 0], ["Au", "4j", 0, 0.1717, 0.5]], "relaxed_in": "r²SCAN", "starting_structure": "a calculated one from the Alexandria database"}, "values": {"sites": {"Sc1": {"Vzz_1e21_V_per_m2": 0.53, "asymmetry": 0.32, "isotope": "45Sc", "quadrupole_coupling_size_MHz": 2.82, "highest_NQR_line_MHz": 0.597}, "Sc2": {"Vzz_1e21_V_per_m2": 1.23, "asymmetry": 0.44, "isotope": "45Sc", "quadrupole_coupling_size_MHz": 6.52, "highest_NQR_line_MHz": 1.37}, "Ag": {"Vzz_1e21_V_per_m2": 2.41, "asymmetry": 0.52}, "Au1": {"Vzz_1e21_V_per_m2": -7.89, "asymmetry": 0.36, "Vzz_axis": "along c", "isotope": "197Au", "quadrupole_coupling_size_MHz": 104, "highest_NQR_line_MHz": 53.3}, "Au2": {"Vzz_1e21_V_per_m2": -5.74, "asymmetry": 0.26, "Vzz_axis": "along a", "isotope": "197Au", "quadrupole_coupling_size_MHz": 75.9, "highest_NQR_line_MHz": 38.4}, "Au3": {"Vzz_1e21_V_per_m2": 0.85, "asymmetry": 0.74, "Vzz_axis": "along c", "isotope": "197Au", "quadrupole_coupling_size_MHz": 11.3, "highest_NQR_line_MHz": 6.14}}}, "ground_state": {"method": "r²SCAN", "program": "dft", "energy_above_hull_meV_per_atom": 3, "magnetic_order": "none"}, "notes_on_the_results": {"notes": ["At Au1, a coarser mesh of k-points changes the gradient by 7%.", "At Au3, a coarser mesh of k-points changes the gradient by 9%.", "By Löwdin's projections in the DFT code, Au1's d orbitals hold 9.60 electrons, and dxy + dx²−y² − (dxz + dyz)/2 − dz² is +0.01, with z along the axis of Vzz; Au2's d orbitals hold 9.59 electrons, and dxy + dx²−y² − (dxz + dyz)/2 − dz² is 0.00, with z along the axis of Vzz; Au3's d orbitals hold 9.60 electrons, and dxy + dx²−y² − (dxz + dyz)/2 − dz² is 0.00, with z along the axis of Vzz. These counts move charge from anions to cations, so they compare only between sites with like neighbours, and to about 0.03 electron. A positive imbalance makes Vzz more positive, but uneven p orbitals, which aren't counted, often outweigh it.", "The gradient at Au1, Au2 and Au3 is less sure than the known error says. Those of linear gold(I) were 11 to 38% too small, and those of square-planar gold(III) up to 1.9 mm/s off, most of all where the measured one is near zero.", "At Sc1, Sc2 and Ag, a coarser mesh of k-points may change the gradient by up to a quarter, or by 0.04 × 10²¹ V/m² where it is small."]}, "run_times": {"this_property": ["r²SCAN single point with electric field gradients (12 atoms, 900 k-points): 2.2 min on 4 vCPUs (Intel Xeon).", "r²SCAN single point with electric field gradients on a coarser k-mesh as a check (12 atoms, 384 k-points): 70 s on 4 vCPUs (Intel Xeon).", "r²SCAN single point (12 atoms, 384 k-points): 22 s on 16 vCPUs (AMD EPYC).", "Together these used 20 vCPU-minutes."]}}